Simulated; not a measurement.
{"formula": "EuB3O6", "space_group": "C2/c", "property": "infrared spectrum", "method": {"name": "PBEsol+U (U = 8.8 eV on Eu), from the harmonic vibrations at Γ and the Born charges", "program": "dft", "known_error": "In our tests of r²SCAN on 200 measured infrared and Raman lines of 41 crystals, half of the frequencies were within 1.6% and nine in ten within 7%, soft ones worst, but no intensity was compared with a measurement; none of those tests was on a magnet or was in PBEsol+U."}, "notes": ["By symmetry, the optical modes are 14Ag + 16Bg, seen in Raman spectra alone; and 13Au + 14Bu, seen in infrared spectra alone.", "Only a few kinds of bond are examined in naming a mode's motion, so it may also stretch others.", "The lines are at their harmonic, transverse frequencies. Stability away from Γ wasn't calculated. Intensities are areas, averaged over directions and for a mole of the formula as it's written. A relative one has the largest as 100, and is null where symmetry forbids the line. Brackets give the direction of the field that is absorbed. Only the main shares of the kinetic energy are given.", "The remaining notes are on the crystal's structure and ground state.", "r²SCAN puts Eu's filled 4f levels too high, which narrows the gap of a compound of divalent Eu or closes it, and its volume can be 5% too small. It also binds trivalent Eu too weakly, by about 0.6 eV for each Eu atom beyond its usual error, in our test against measurement.", "Beside the open 4f shell of trivalent Ce, Eu or Yb, the gap in r²SCAN usually opens at the 4f levels, and was 4 to 8 times too narrow in our tests on five oxides.", "r²SCAN can choose the wrong magnetic order, or give one to a crystal that really has none."], "caution": "The crystal's structure or ground state is in some doubt; see the notes after the results.", "values": {"infrared_active_lines": 27, "strongest_line_cm-1": 1401, "its_intensity_km_per_mol": 2457, "total_intensity_km_per_mol": 10075, "highest_polar_longitudinal_frequency_cm-1": 1547, "lines": [{"frequency_cm-1": 99, "symmetry": "Bg", "relative_intensity": null, "raman_active": true, "kinetic_energy": "Eu 54%, O 42%"}, {"frequency_cm-1": 100, "symmetry": "Ag", "relative_intensity": null, "raman_active": true, "kinetic_energy": "Eu 83%"}, {"frequency_cm-1": 118, "symmetry": "Bg", "relative_intensity": null, "raman_active": true, "kinetic_energy": "Eu 61%, O 36%"}, {"frequency_cm-1": 134, "symmetry": "Bg", "relative_intensity": null, "raman_active": true, "kinetic_energy": "O 49%, Eu 46%"}, {"frequency_cm-1": 144, "symmetry": "Bu (⊥ b)", "relative_intensity": 5, "raman_active": false, "kinetic_energy": "O 52%, Eu 36%"}, {"frequency_cm-1": 168, "symmetry": "Ag", "relative_intensity": null, "raman_active": true, "kinetic_energy": "O 83%"}, {"frequency_cm-1": 174, "symmetry": "Bg", "relative_intensity": null, "raman_active": true, "kinetic_energy": "O 62%, Eu 28%"}, {"frequency_cm-1": 174, "symmetry": "Au (∥ b)", "relative_intensity": 5, "raman_active": false, "kinetic_energy": "O 63%, Eu 23%"}, {"frequency_cm-1": 177, "symmetry": "Bu (⊥ b)", "relative_intensity": 9, "raman_active": false, "kinetic_energy": "O 48%, Eu 39%"}, {"frequency_cm-1": 189, "symmetry": "Bu (⊥ b)", "relative_intensity": 8, "raman_active": false, "kinetic_energy": "O 81%"}, {"frequency_cm-1": 193, "symmetry": "Au (∥ b)", "relative_intensity": 6, "raman_active": false, "kinetic_energy": "O 70%, Eu 21%"}, {"frequency_cm-1": 202, "symmetry": "Ag", "relative_intensity": null, "raman_active": true, "kinetic_energy": "O 90%"}, {"frequency_cm-1": 204, "symmetry": "Bg", "relative_intensity": null, "raman_active": true, "kinetic_energy": "O 87%"}, {"frequency_cm-1": 233, "symmetry": "Bu (⊥ b)", "relative_intensity": 1, "raman_active": false, "kinetic_energy": "O 95%"}, {"frequency_cm-1": 252, "symmetry": "Ag", "relative_intensity": null, "raman_active": true, "kinetic_energy": "O 86%"}, {"frequency_cm-1": 253, "symmetry": "Bg", "relative_intensity": null, "raman_active": true, "kinetic_energy": "O 83%"}, {"frequency_cm-1": 289, "symmetry": "Au (∥ b)", "relative_intensity": 0, "raman_active": false, "kinetic_energy": "O 99%"}, {"frequency_cm-1": 295, "symmetry": "Bu (⊥ b)", "relative_intensity": 1, "raman_active": false, "kinetic_energy": "O 92%"}, {"frequency_cm-1": 329, "symmetry": "Au (∥ b)", "relative_intensity": 0, "raman_active": false, "kinetic_energy": "O 88%"}, {"frequency_cm-1": 350, "symmetry": "Bg", "relative_intensity": null, "raman_active": true, "kinetic_energy": "O 87%"}, {"frequency_cm-1": 353, "symmetry": "Ag", "relative_intensity": null, "raman_active": true, "kinetic_energy": "O 80%, B 19%"}, {"frequency_cm-1": 358, "symmetry": "Au (∥ b)", "relative_intensity": 1, "raman_active": false, "kinetic_energy": "O 83%, B 16%"}, {"frequency_cm-1": 435, "symmetry": "Bg", "relative_intensity": null, "raman_active": true, "kinetic_energy": "O 61%, B 39%"}, {"frequency_cm-1": 482, "symmetry": "Bu (⊥ b)", "relative_intensity": 0, "raman_active": false, "kinetic_energy": "O 92%"}, {"frequency_cm-1": 496, "symmetry": "Bu (⊥ b)", "relative_intensity": 10, "raman_active": false, "kinetic_energy": "O 80%, B 20%"}, {"frequency_cm-1": 503, "symmetry": "Ag", "relative_intensity": null, "raman_active": true, "kinetic_energy": "O 64%, B 36%"}, {"frequency_cm-1": 513, "symmetry": "Ag", "relative_intensity": null, "raman_active": true, "kinetic_energy": "O 78%, B 22%"}, {"frequency_cm-1": 527, "symmetry": "Bg", "relative_intensity": null, "raman_active": true, "kinetic_energy": "O 79%, B 21%"}, {"frequency_cm-1": 533, "symmetry": "Ag", "relative_intensity": null, "raman_active": true, "kinetic_energy": "O 80%, B 20%"}, {"frequency_cm-1": 563, "symmetry": "Au (∥ b)", "relative_intensity": 3, "raman_active": false, "kinetic_energy": "O 73%, B 26%"}, {"frequency_cm-1": 587, "symmetry": "Bu (⊥ b)", "relative_intensity": 9, "raman_active": false, "kinetic_energy": "O 63%, B 37%"}, {"frequency_cm-1": 596, "symmetry": "Au (∥ b)", "relative_intensity": 0, "raman_active": false, "kinetic_energy": "O 95%"}, {"frequency_cm-1": 613, "symmetry": "Ag", "relative_intensity": null, "raman_active": true, "kinetic_energy": "O 69%, B 30%"}, {"frequency_cm-1": 639, "symmetry": "Bu (⊥ b)", "relative_intensity": 9, "raman_active": false, "kinetic_energy": "B 70%, O 30%"}, {"frequency_cm-1": 645, "symmetry": "Bg", "relative_intensity": null, "raman_active": true, "kinetic_energy": "O 65%, B 35%"}, {"frequency_cm-1": 721, "symmetry": "Au (∥ b)", "relative_intensity": 0, "raman_active": false, "kinetic_energy": "B 57%, O 43%"}, {"frequency_cm-1": 726, "symmetry": "Ag", "relative_intensity": null, "raman_active": true, "kinetic_energy": "O 64%, B 36%"}, {"frequency_cm-1": 736, "symmetry": "Bg", "relative_intensity": null, "raman_active": true, "kinetic_energy": "O 51%, B 49%"}, {"frequency_cm-1": 756, "symmetry": "Au (∥ b)", "relative_intensity": 4, "raman_active": false, "kinetic_energy": "O 69%, B 31%"}, {"frequency_cm-1": 797, "symmetry": "Bg", "relative_intensity": null, "raman_active": true, "kinetic_energy": "B 55%, O 44%"}, {"frequency_cm-1": 799, "symmetry": "Au (∥ b)", "relative_intensity": 13, "raman_active": false, "kinetic_energy": "B 53%, O 47%"}, {"frequency_cm-1": 877, "symmetry": "Bu (⊥ b)", "relative_intensity": 38, "raman_active": false, "kinetic_energy": "B 63%, O 37%", "motion": "stretches B–O"}, {"frequency_cm-1": 932, "symmetry": "Ag", "relative_intensity": null, "raman_active": true, "kinetic_energy": "B 58%, O 42%", "motion": "stretches B–O"}, {"frequency_cm-1": 933, "symmetry": "Bg", "relative_intensity": null, "raman_active": true, "kinetic_energy": "B 55%, O 45%", "motion": "stretches B–O"}, {"frequency_cm-1": 948, "symmetry": "Bu (⊥ b)", "relative_intensity": 39, "raman_active": false, "kinetic_energy": "O 58%, B 42%", "motion": "stretches B–O"}, {"frequency_cm-1": 1044, "symmetry": "Au (∥ b)", "relative_intensity": 41, "raman_active": false, "kinetic_energy": "O 63%, B 37%", "motion": "stretches B–O"}, {"frequency_cm-1": 1070, "symmetry": "Ag", "relative_intensity": null, "raman_active": true, "kinetic_energy": "O 95%", "motion": "stretches B–O"}, {"frequency_cm-1": 1094, "symmetry": "Bg", "relative_intensity": null, "raman_active": true, "kinetic_energy": "B 54%, O 46%", "motion": "stretches B–O"}, {"frequency_cm-1": 1100, "symmetry": "Bu (⊥ b)", "relative_intensity": 15, "raman_active": false, "kinetic_energy": "B 59%, O 41%", "motion": "stretches B–O"}, {"frequency_cm-1": 1156, "symmetry": "Bu (⊥ b)", "relative_intensity": 78, "raman_active": false, "kinetic_energy": "B 65%, O 35%", "motion": "stretches B–O"}, {"frequency_cm-1": 1178, "symmetry": "Ag", "relative_intensity": null, "raman_active": true, "kinetic_energy": "B 78%, O 22%", "motion": "stretches B–O"}, {"frequency_cm-1": 1198, "symmetry": "Bg", "relative_intensity": null, "raman_active": true, "kinetic_energy": "B 65%, O 35%", "motion": "stretches B–O"}, {"frequency_cm-1": 1279, "symmetry": "Au (∥ b)", "relative_intensity": 1, "raman_active": false, "kinetic_energy": "B 57%, O 43%", "motion": "stretches B–O"}, {"frequency_cm-1": 1378, "symmetry": "Bu (⊥ b)", "relative_intensity": 12, "raman_active": false, "kinetic_energy": "B 72%, O 28%", "motion": "stretches B–O"}, {"frequency_cm-1": 1401, "symmetry": "Au (∥ b)", "relative_intensity": 100, "raman_active": false, "kinetic_energy": "B 70%, O 30%", "motion": "stretches B–O"}, {"frequency_cm-1": 1408, "symmetry": "Ag", "relative_intensity": null, "raman_active": true, "kinetic_energy": "B 68%, O 32%", "motion": "stretches B–O"}, {"frequency_cm-1": 1417, "symmetry": "Bg", "relative_intensity": null, "raman_active": true, "kinetic_energy": "B 71%, O 28%", "motion": "stretches B–O"}]}, "structure": {"cell": {"a": 9.807, "b": 8.146, "c": 6.275, "beta": 126.86}, "sites": [["Eu", "4e", 0, 0.2147, 0.25], ["B", "4e", 0, 0.7717, 0.25], ["B", "8f", 0.2326, 0.4339, 0.0935], ["O", "8f", 0.1005, 0.323, 0.9946], ["O", "8f", 0.1027, 0.1219, 0.7062], ["O", "8f", 0.2146, 0.4102, 0.5159]], "relaxed_in": "r²SCAN", "starting_structure": "a measured one from the Crystallography Open Database"}, "ground_state": {"method": "r²SCAN", "program": "dft", "energy_above_hull_meV_per_atom": 19, "magnetic_order": "ferromagnetic", "kind_of_order_is_decided_in_this_method": false}, "notes_on_the_results": {"notes": ["In r²SCAN the gap is under 0.3 eV, so the crystal was relaxed again in PBEsol+U, with a U of 8.8 eV on Eu. These results are for that crystal, and the structure that is given is the one from which it began. The new cell is 2.1% smaller, and its gap on the k-mesh is 2.36 eV.", "The Born charges, as means over directions and each element's atoms, are 4.08 for Eu, 2.42 for B and −1.89 for O. A line's dipole needn't follow from the mean Born charges, since their principal values run from 0.98 to 3.27 for B and from −2.91 to −1.02 for O.", "The remaining notes are on the crystal's structure and ground state.", "Its Eu has a moment of about 6 μB, which marks it as trivalent, or nearly so. The real trivalent ion has no moment in its ground state, since its orbital moment, which is left out here, cancels its spin. r²SCAN also puts its one empty majority-spin 4f level at or just above the Fermi level, which closes any real gap or makes it far too narrow.", "The magnetic order is undecided, since the lowest states are too close to rank with confidence."]}, "run_times": {"this_property": ["PBEsol+U single point, 4 runs (20 atoms, spin-polarised): from 11 s (3×3×3 k-mesh, light settings) to 21 s (45 k-points) on 4 vCPUs (AMD EPYC), summing to 62 s.", "PBEsol+U single point (20 atoms, 6×6×6 k-mesh, spin-polarised): 28 s on 16 vCPUs (AMD EPYC).", "PBEsol+U search for the lowest filling of the orbitals, 2 runs (20 atoms, 16 k-points, spin-polarised, light settings): 12 to 73 s each on 4 vCPUs (AMD EPYC).", "PBEsol+U relaxation (20 atoms, 45 k-points, spin-polarised, 8 steps): 17 s on 16 vCPUs (AMD EPYC).", "PBEsol+U single point with band energies, 3 runs (20 atoms, 6×6×6 k-mesh, spin-polarised): from 13 s (bands at 24 k-points) to 21 s (bands at 118 k-points) on 16 vCPUs (AMD EPYC), summing to 50 s.", "PBEsol+U DFPT Γ-point phonons, permittivity and Born charges with their ground state (20 atoms, 80 k-points, 96-point k-mesh for the field's response in a reduced basis, spin-polarised): 23 min on 16 vCPUs (AMD EPYC).", "Together these used 6.7 vCPU-hours."]}}